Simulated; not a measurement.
{"formula": "BaAs2O6", "space_group": "P-31m", "property": "band gap", "method": {"name": "HSE06, without phonons or spin–orbit coupling, but for the values that name the coupling", "program": "dft"}, "notes": ["HSE06's band edges were sought on its k-mesh, at points where the ground state's bands lie at or near their edges, and where its own levels pointed to a narrower gap. So a place that symmetry doesn't fix is usually taken from those bands, and is only rough.", "Coordinates of k are in the reciprocal axes of the conventional cell."], "values": {"band_gap_eV": 5.46, "gap_type": "indirect", "valence_top_at": "near k = (0.33, −0.15, 0.03)", "conduction_bottom_at": "Γ", "least_direct_gap_eV": 5.75, "least_direct_gap_at": "near k = (0.04, 0, 0)", "band_gap_with_spin_orbit_eV": 5.46}, "structure": {"cell": {"a": 4.898, "c": 5.867}, "sites": [["Ba", "1a", 0, 0, 0], ["As", "2d", "1/3", "2/3", 0.5], ["O", "6k", 0.3873, 0, 0.3221]], "relaxed_in": "r²SCAN", "starting_structure": "a calculated one from the Open Quantum Materials Database"}, "ground_state": {"method": "r²SCAN", "program": "dft", "energy_above_hull_meV_per_atom": 0, "band_gap_eV": 4.31, "magnetic_order": "none"}, "notes_on_the_results": {"notes": ["Spin–orbit coupling doesn't change the gap in r²SCAN on this structure, and so is taken not to change HSE06's."], "on_the_method": {"known_error": "In our tests on crystals other than halides to which it gave 4 to 6 eV, HSE06 missed 14 measured band gaps by 0.4 eV on average, nearly always too narrow, and 28 edges of absorption by as much, either way."}}, "run_times": {"this_property": ["HSE06 single point with band energies (9 atoms, 4×4×4 k-mesh, bands at 3 k-points): 14 s on 16 vCPUs (AMD EPYC).", "r²SCAN+SOC single point with band energies (9 atoms, 81 k-points, with a search for the band edges over many further k-points): 8 s on 16 vCPUs (AMD EPYC).", "Together these used 5.9 vCPU-minutes.", "Of these, the runs added for a study of the band edges with spin–orbit coupling (methods run: r²SCAN+SOC) used 2.1 vCPU-minutes.", "A calculation may also rest on runs that weren't added for it."]}}